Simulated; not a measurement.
{"formula": "YBiV2O8", "space_group": "I-4m2", "property": "Seebeck coefficient against doping and temperature", "of": {"carriers": "electrons"}, "method": {"name": "Boltzmann equation at a constant relaxation time, on HSE06's bands with spin–orbit coupling, as our own script fitted them to its levels and r²SCAN's", "program": "The DFT code and BoltzTraP2 26.3.1", "known_error": "In our only tests with gaps over 1 eV in r²SCAN, on three oxides and TiCoSb, whose gaps reach 2.2 eV, it fell short of all 14 measured coefficients, typically by a third."}, "notes": ["BoltzTraP2 interpolated the bands from 93 k-points that symmetry leaves distinct, and misses further points near the edges by about 1 meV.", "Each mass is that of one parabolic band with as many electrons and the same conductivity or Seebeck coefficient.", "The values without an axis are for grains of all orientations side by side.", "While one sign of carrier conducts, the coefficient depends on how the relaxation time changes with energy, and not on its length. The second set of values has scattering in proportion to the density of states, which in doped crystals missed measurements by more, nearly always falling short, and sometimes had the wrong sign.", "The highest power factor is sought among the dopings of 10¹⁷ to 10²¹ per cm³ that give the coefficient the carriers' own sign, and leave the Fermi level within 0.5 eV of the gap.", "Doping only moves the Fermi level in the static crystal's bands, which is crude at 10²¹ per cm³. Phonon drag and polarons are left out, and whether the crystal can be so doped or so heated isn't calculated."], "structure": {"cell": {"a": 7.219, "c": 6.362}, "sites": [["Y", "2a", 0, 0, 0], ["Bi", "2c", 0, 0.5, 0.25], ["V", "2b", 0, 0, 0.5], ["V", "2d", 0, 0.5, 0.75], ["O", "8i", 0.1795, 0, 0.6749], ["O", "8i", 0.3148, 0, 0.0816]], "relaxed_in": "r²SCAN", "starting_structure": "a calculated one from the Materials Project"}, "values": {"net_doping_per_cm3": [1e+18, 1e+19, 1e+20, 1e+21], "seebeck_coefficient_microvolt_per_K": {"300 K": [-666, -468, -271, -93], "600 K": [-738, -539, -342, -150], "900 K": [-773, -574, -376, -180]}, "seebeck_coefficient_with_scattering_by_density_of_states_microvolt_per_K": {"300 K": [-635, -437, -241, -66], "600 K": [-704, -506, -308, -118], "900 K": [-744, -545, -347, -153]}, "seebeck_coefficient_by_axis_microvolt_per_K": {"a": {"300 K": [-658, -460, -264, -89], "600 K": [-739, -540, -343, -158], "900 K": [-781, -583, -385, -191]}, "c": {"300 K": [-670, -472, -275, -95], "600 K": [-737, -539, -341, -147], "900 K": [-769, -571, -372, -174]}}, "conductivity_over_relaxation_time_1e18_per_ohm_m_s": {"300 K": [0.013, 0.13, 1.2, 11], "600 K": [0.011, 0.11, 1.1, 9.6], "900 K": [0.009, 0.09, 0.89, 8.2]}, "conductivity_over_relaxation_time_by_axis_1e18_per_ohm_m_s": {"a": {"300 K": [0.0062, 0.061, 0.6, 5.0], "600 K": [0.005, 0.05, 0.5, 4.5], "900 K": [0.0043, 0.043, 0.43, 4.0]}, "c": {"300 K": [0.026, 0.26, 2.5, 23], "600 K": [0.022, 0.22, 2.2, 20], "900 K": [0.018, 0.18, 1.8, 17]}}, "fermi_level_above_the_conduction_band_bottom_eV": {"300 K": [-0.14, -0.08, -0.02, 0.08], "600 K": [-0.34, -0.22, -0.1, 0.05], "900 K": [-0.55, -0.37, -0.19, 0.01]}, "conductivity_mass_in_electron_masses": {"300 K": [2.2, 2.2, 2.3, 2.6], "600 K": [2.6, 2.6, 2.7, 2.9], "900 K": [3.1, 3.1, 3.2, 3.4]}, "seebeck_mass_in_electron_masses": {"300 K": [3.8, 3.8, 3.8, 3.3], "600 K": [3.3, 3.3, 3.3, 3.1], "900 K": [2.9, 2.9, 2.9, 2.7]}, "highest_power_factor_over_relaxation_time_1e10_W_per_m_K2_s": {"300 K": 12, "600 K": 22, "900 K": 26}, "doping_at_that_power_factor_per_cm3": {"300 K": 4e+20, "600 K": 7e+20, "900 K": 9e+20}, "seebeck_coefficient_at_that_power_factor_microvolt_per_K": {"300 K": -165, "600 K": -175, "900 K": -186}, "gap_of_these_bands_eV": 3.87}, "ground_state": {"method": "r²SCAN", "program": "dft", "energy_above_hull_meV_per_atom": 5, "magnetic_order": "none"}, "notes_on_the_results": {"notes": ["The bands are r²SCAN's, corrected by a fit to HSE06's own levels at 38 k-points. Near the edges the fit misses a point that is left out of it by about 3 meV, on average.", "The bands have a gap of 3.87 eV, against a gap of 3.00 eV in r²SCAN with spin–orbit coupling.", "Within 0.3 eV of their bottom, the conduction bands have minima at a point near k = (0.15, 0.15, 0.57) (2 valleys, in one spin–orbit branch) and at Γ (one valley, 0.14 eV higher). Here k is in the reciprocal axes of the conventional cell. Valleys with a barrier of under 15 meV between them count as one. Where the coupling parts the spins, a valley that is named for a point may lie beside it.", "The remaining notes are on the crystal's structure and ground state.", "Without spin–orbit coupling, a wide gap in r²SCAN of an oxide of Bi is typically within about 10% of the measured edge of absorption."]}, "run_times": {"this_property": ["r²SCAN+SOC single point with band energies, 2 runs (12 atoms, 4×4×4 k-mesh): 9 s (bands at 30 k-points) and 21 s (bands at 103 k-points) on 16 vCPUs (AMD EPYC).", "r²SCAN+SOC single point with band energies, 3 runs (12 atoms, 4×4×4 k-mesh): from 28 s (bands at 4 k-points) to 31 s (bands at 6 k-points) on 4 vCPUs (Intel Xeon), summing to 89 s.", "Gaussian-process model of a hybrid's correction to the bands, 3 runs: 1 to 2 s each on 4 vCPUs (AMD EPYC), summing to 4 s.", "HSE06+SOC single point with band energies, 2 runs (12 atoms, 3×3×3 k-mesh, light settings): 61 s (bands at 14 k-points) and 64 s (bands at 18 k-points) on 16 vCPUs (AMD EPYC).", "BoltzTraP2, band interpolation and Boltzmann transport (12 atoms, 20 bands, 93 irreducible k-points): 8 s on 4 vCPUs (AMD EPYC).", "BoltzTraP2, band interpolation and search for valleys (12 atoms, 20 bands, 93 irreducible k-points): 3 s on 4 vCPUs (AMD EPYC).", "Together these used 48 vCPU-minutes."]}}